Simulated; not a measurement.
{"material": "amorphous SiO₂/largely crystalline HfO₂ with an oxide layer of 50% Ca and 50% Nb, at 3.6×10¹⁴ cations/cm²", "family": "thinner and thicker dipole layers between amorphous silica and largely crystalline hafnia", "design": {"dopant": "Ca", "codopant": "Nb", "share": 50, "cations": 4}, "added_cations_1e14_per_cm2": {"Ca": 1.81, "Nb": 1.81}, "method": "Learned potentials made this structure. NEP89 quenched the two films, and PET-MAD relaxed them, and then, with every mass set to 25 u, melted the middle of the stack at 5000 K, held it at 3200 K for 4.5 ps, cooled it to 1400 K in 9 ps and then to 100 K, and relaxed it. r²SCAN at 500 eV (PAW, Γ point, dipole correction) then relaxed it for up to 12 steps, towards 0.12 eV/Å. Atoms tagged 0 stayed where the potentials put them, and those tagged 2 moved as one body. The undoped stacks' and crystalline oxides' values were calculated beforehand in the DFT code, with the same PAW files. A threshold shift is the vacuum step of a blank, which is the same stack with a layer of HfO₂, less this stack's. The blank's layer has as many cations as this one. What HSE06 adds to the blank is taken from a blank with eight. No cell was tested for whether bonds still join the silica to the hafnia.", "check_against_measurements": "At this dose the method failed its check. With La, Al and Y, mean shifts from the blank were 0.165 V off, where predicting no shift gives 0.166, though the three came out in the measured order. From the stack with no layer, which wasn't the check's zero, they were 0.05 V off. The measured values were interpolated or scaled from other doses, and the other elements and quantities are unchecked at this one. No measured shift was compared for Ca. No measured shift was compared for Nb.", "limits": "There is no silicon channel, gate metal or fixed charge, and the layer was put at the interface by hand. The potentials have no explicit long-range electrostatics. PET-MAD's energies favour large dipoles more than r²SCAN's do, so it probably exaggerates differences between layers. The slab's free faces can set its gap. The melt's height is fixed by an assumed volume for each oxide, which the added thickness mostly repeats.", "note": "This is one small glass. Its step scatters from glass to glass by 0.6 to 1.2 V, depending on the layer, so only the mean of many is a prediction. A state's shares are as the DFT code divides it among the atoms, and another division would give other shares.", "zero_of_the_shifts": "The blank only adds HfO₂ to HfO₂, which should shift nothing, yet its vacuum step lies 0.21 ± 0.05 V from that of the stack with no layer, for an unknown cause. So the zero of these shifts is unsure by about that much, and those from the blank were mostly more negative than the measured ones.", "threshold_shift_of_all_cells_V": {"mean": -0.224, "standard_error": 0.067, "cells": 128, "mean_from_the_stack_with_no_layer": -0.011}, "r2SCAN": {"vacuum_step_hafnia_less_silica_eV": -0.623, "slab_gap_eV": 3.678, "highest_filled_state_shares": {"O": 0.95, "Si": 0.0, "Hf": 0.05, "Ca": 0.0, "Nb": 0.0}, "lowest_empty_state_shares": {"O": 0.32, "Si": 0.0, "Hf": 0.1, "Ca": 0.0, "Nb": 0.58}, "threshold_shift_V": -1.252, "largest_force_left_eV_per_angstrom": 0.115, "dopants": {"Ca": {"effective_coordination_number": 5.65, "oxygen_bond_angstrom": 2.42, "share_of_its_oxygens_on_Si": 0.46, "share_of_its_oxygens_on_Hf": 0.92}, "Nb": {"effective_coordination_number": 3.94, "oxygen_bond_angstrom": 1.867, "share_of_its_oxygens_on_Si": 0.12, "share_of_its_oxygens_on_Hf": 0.88}}, "Si_O_Si_bridges": 42, "oxygens_on_one_Si": 12, "O_O_bonds": 0}, "structure_from_the_learned_potentials": {"cell_angstrom": [10.5, 10.5, 28.0], "elements": "O Si Si Si O O O Si O O O Si Si O Si O Si Si Si O Si O O Si O O O Si Si O O O O O Si O O Si O O Si O O O O Si O O Si O O O O Si O Si O O O Si Si O O Si O O O O O O O O Hf O O Hf O O O O Hf O O Hf Hf O Hf O O O Hf O Hf O O O O O Hf O Hf O O O Hf O O Hf O O Hf Hf O O Hf O O O O Hf Hf O O O O Hf O Hf O O Hf O O O Hf O O O Hf O Hf O O Hf O Ca Ca O O O O Nb Nb O O", "tags": "11100011111001000110111001011001110001011000001100101011000001110010000121212211121221122211111221212111221211112122221122111122221211222222112111111111111", "positions_angstrom": [[6.92, 0.939, 14.155], [4.14, 4.518, 11.366], [6.414, 7.362, 9.127], [1.159, 3.825, 5.961], [6.919, 7.622, 5.977], [6.469, 1.469, 6.198], [8.272, 4.856, 11.754], [8.862, 3.616, 10.893], [10.219, 0.164, 12.83], [5.519, 8.466, 9.914], [10.052, 4.167, 9.903], [8.874, 3.632, 6.286], [10.361, 4.846, 8.462], [5.508, 9.233, 13.821], [3.841, 4.795, 5.765], [1.033, 4.197, 7.548], [7.846, 0.888, 6.876], [7.286, 1.202, 9.921], [4.784, 9.916, 9.81], [4.77, 3.497, 5.366], [6.888, 5.679, 11.625], [10.187, 0.893, 10.21], [2.275, 9.592, 13.077], [8.081, 8.376, 6.861], [1.217, 0.791, 8.198], [7.68, 2.789, 10.073], [1.856, 8.238, 7.379], [1.272, 7.238, 15.74], [0.601, 10.396, 9.379], [8.982, 2.022, 6.58], [10.392, 9.069, 8.83], [5.713, 4.538, 11.714], [3.4, 3.546, 12.519], [6.536, 6.952, 12.534], [2.26, 1.358, 7.095], [3.602, 4.779, 7.364], [3.718, 9.927, 8.588], [9.476, 0.97, 11.673], [2.317, 4.683, 5.172], [7.956, 0.482, 11.233], [5.398, 0.305, 14.121], [7.567, 8.204, 8.42], [1.594, 2.268, 5.946], [10.159, 4.002, 5.335], [4.715, 6.122, 5.443], [6.066, 3.047, 6.249], [2.313, 1.645, 14.242], [5.706, 0.743, 9.895], [0.318, 7.854, 7.854], [0.245, 6.421, 8.628], [1.61, 9.69, 10.421], [8.157, 9.908, 6.319], [8.118, 8.776, 14.779], [4.162, 3.597, 8.306], [9.465, 2.57, 11.979], [3.2, 1.976, 12.931], [7.372, 3.883, 5.725], [3.384, 2.216, 7.907], [7.768, 0.681, 8.461], [3.17, 9.232, 7.212], [5.41, 7.195, 6.453], [3.932, 3.992, 9.859], [6.932, 6.225, 10.095], [2.466, 10.243, 11.638], [5.585, 6.609, 7.968], [2.811, 0.039, 6.319], [3.986, 9.816, 11.213], [9.612, 7.793, 6.733], [8.996, 4.578, 7.609], [4.389, 8.449, 6.521], [5.712, 3.369, 7.821], [10.494, 6.612, 16.51], [4.273, 0.043, 22.399], [1.942, 5.41, 19.201], [5.746, 0.044, 21.014], [5.198, 9.72, 17.437], [2.981, 8.801, 22.771], [8.266, 7.042, 20.82], [4.741, 0.503, 15.612], [7.552, 3.942, 16.811], [3.319, 2.001, 16.307], [8.269, 3.543, 20.821], [2.517, 7.301, 16.773], [4.273, 3.544, 22.402], [6.858, 5.296, 21.305], [9.793, 4.417, 18.308], [2.982, 7.126, 18.66], [5.741, 7.045, 21.012], [0.174, 1.793, 22.822], [0.174, 8.795, 22.824], [8.298, 0.126, 18.729], [8.032, 6.724, 17.458], [7.897, 3.486, 18.642], [3.354, 10.441, 17.63], [0.959, 8.787, 15.315], [3.02, 0.044, 20.813], [5.421, 8.792, 22.827], [1.452, 1.79, 19.159], [9.525, 3.543, 22.402], [4.498, 5.674, 18.386], [1.607, 5.298, 21.3], [4.422, 2.534, 17.869], [9.688, 0.72, 15.323], [9.326, 1.872, 18.086], [1.611, 1.796, 21.298], [0.489, 7.047, 21.009], [7.054, 8.897, 19.06], [6.861, 1.794, 21.307], [1.352, 1.114, 16.53], [1.632, 8.615, 19.173], [6.524, 7.4, 14.595], [0.943, 0.048, 14.474], [5.745, 3.545, 21.015], [9.973, 9.716, 18.228], [1.61, 8.796, 21.297], [0.494, 0.045, 21.008], [0.172, 5.295, 22.824], [5.419, 5.295, 22.828], [10.224, 3.67, 15.823], [3.464, 3.978, 18.777], [9.523, 7.044, 22.401], [8.271, 0.038, 20.821], [6.919, 5.198, 19.255], [2.415, 1.365, 11.648], [7.146, 0.066, 16.99], [1.448, 0.014, 18.321], [3.018, 3.546, 20.817], [9.528, 0.042, 22.401], [8.232, 5.296, 22.775], [8.234, 1.796, 22.776], [8.852, 5.322, 16.202], [2.978, 5.3, 22.771], [4.622, 8.308, 18.748], [5.818, 8.036, 16.52], [6.859, 8.794, 21.305], [3.014, 7.053, 20.815], [0.493, 3.546, 21.009], [2.982, 1.797, 22.77], [4.27, 7.046, 22.4], [5.422, 1.794, 22.827], [6.294, 6.957, 18.386], [2.133, 3.567, 17.284], [8.232, 8.793, 22.778], [3.332, 5.195, 14.112], [3.467, 5.86, 11.946], [9.889, 7.334, 18.678], [4.3, 7.906, 12.453], [4.636, 1.262, 13.066], [7.805, 5.948, 14.712], [3.769, 3.622, 15.195], [7.024, 1.741, 19.221], [8.058, 10.494, 15.295], [0.267, 3.043, 17.42], [1.727, 6.234, 14.531], [4.685, 6.516, 14.408]]}, "structure_after_r2SCAN": {"cell_angstrom": [10.5, 10.5, 28.0], "elements": "O Si Si Si O O O Si O O O Si Si O Si O Si Si Si O Si O O Si O O O Si Si O O O O O Si O O Si O O Si O O O O Si O O Si O O O O Si O Si O O O Si Si O O Si O O O O O O O O Hf O O Hf O O O O Hf O O Hf Hf O Hf O O O Hf O Hf O O O O O Hf O Hf O O O Hf O O Hf O O Hf Hf O O Hf O O O O Hf Hf O O O O Hf O Hf O O Hf O O O Hf O O O Hf O Hf O O Hf O Ca Ca O O O O Nb Nb O O", "tags": "11100011111001000110111001011001110001011000001100101011000001110010000121212211121221122211111221212111221211112122221122111122221211222222112111111111111", "positions_angstrom": [[6.99, 0.907, 14.232], [4.171, 4.499, 11.39], [6.418, 7.356, 9.13], [1.159, 3.825, 5.961], [6.919, 7.622, 5.977], [6.469, 1.469, 6.198], [8.302, 4.858, 11.745], [8.879, 3.604, 10.898], [10.254, 0.177, 12.872], [5.517, 8.457, 9.904], [10.064, 4.157, 9.899], [8.874, 3.632, 6.286], [10.361, 4.846, 8.462], [5.543, 9.221, 13.859], [3.841, 4.795, 5.765], [1.033, 4.197, 7.548], [7.846, 0.888, 6.876], [7.303, 1.187, 9.935], [4.786, 9.906, 9.815], [4.77, 3.497, 5.366], [6.917, 5.681, 11.64], [10.214, 0.887, 10.237], [2.293, 9.571, 13.089], [8.081, 8.376, 6.861], [1.217, 0.791, 8.198], [7.694, 2.776, 10.083], [1.856, 8.238, 7.379], [1.362, 7.237, 15.835], [0.61, 10.393, 9.388], [8.982, 2.022, 6.58], [10.392, 9.069, 8.83], [5.746, 4.535, 11.718], [3.47, 3.513, 12.555], [6.593, 6.934, 12.583], [2.26, 1.358, 7.095], [3.602, 4.779, 7.364], [3.718, 9.927, 8.588], [9.503, 0.96, 11.703], [2.317, 4.683, 5.172], [7.986, 0.469, 11.24], [5.464, 0.29, 14.184], [7.567, 8.204, 8.42], [1.594, 2.268, 5.946], [10.159, 4.002, 5.335], [4.715, 6.122, 5.443], [6.066, 3.047, 6.249], [2.377, 1.615, 14.292], [5.72, 0.726, 9.906], [0.318, 7.854, 7.854], [0.245, 6.421, 8.628], [1.625, 9.693, 10.427], [8.157, 9.908, 6.319], [8.172, 8.79, 14.822], [4.162, 3.597, 8.306], [9.482, 2.566, 11.986], [3.26, 1.946, 12.978], [7.372, 3.883, 5.725], [3.384, 2.216, 7.907], [7.768, 0.681, 8.461], [3.17, 9.232, 7.212], [5.41, 7.195, 6.453], [3.949, 3.987, 9.87], [6.934, 6.234, 10.11], [2.479, 10.231, 11.653], [5.585, 6.609, 7.968], [2.811, 0.039, 6.319], [3.994, 9.794, 11.218], [9.612, 7.793, 6.733], [8.996, 4.578, 7.609], [4.389, 8.449, 6.521], [5.712, 3.369, 7.821], [10.569, 6.618, 16.582], [4.414, 0.05, 22.525], [2.055, 5.41, 19.318], [5.886, 0.051, 21.14], [5.293, 9.706, 17.522], [3.121, 8.808, 22.898], [8.406, 7.05, 20.946], [4.815, 0.489, 15.676], [7.64, 3.947, 16.947], [3.41, 2.014, 16.388], [8.41, 3.55, 20.947], [2.581, 7.314, 16.898], [4.414, 3.551, 22.528], [6.998, 5.304, 21.432], [9.904, 4.438, 18.421], [3.089, 7.122, 18.778], [5.881, 7.052, 21.138], [0.315, 1.8, 22.948], [0.314, 8.802, 22.951], [8.397, 0.122, 18.849], [8.144, 6.715, 17.584], [8.022, 3.492, 18.773], [3.471, 10.453, 17.745], [1.055, 8.78, 15.376], [3.161, 0.052, 20.94], [5.562, 8.8, 22.953], [1.592, 1.812, 19.262], [9.666, 3.55, 22.528], [4.597, 5.652, 18.492], [1.748, 5.305, 21.426], [4.513, 2.542, 17.945], [9.773, 0.721, 15.388], [9.441, 1.875, 18.2], [1.751, 1.803, 21.425], [0.63, 7.054, 21.135], [7.171, 8.895, 19.179], [7.001, 1.801, 21.433], [1.457, 1.094, 16.622], [1.763, 8.629, 19.292], [6.581, 7.402, 14.65], [1.002, 0.036, 14.526], [5.886, 3.552, 21.141], [10.084, 9.737, 18.344], [1.75, 8.803, 21.424], [0.635, 0.053, 21.135], [0.313, 5.302, 22.951], [5.559, 5.302, 22.954], [10.304, 3.67, 15.933], [3.552, 3.962, 18.884], [9.664, 7.052, 22.528], [8.412, 0.045, 20.948], [7.038, 5.2, 19.382], [2.465, 1.353, 11.692], [7.251, 0.052, 17.095], [1.565, 0.029, 18.429], [3.159, 3.553, 20.944], [9.669, 0.049, 22.527], [8.372, 5.304, 22.902], [8.375, 1.803, 22.903], [8.924, 5.326, 16.305], [3.119, 5.307, 22.897], [4.742, 8.292, 18.832], [5.93, 8.021, 16.597], [7.0, 8.802, 21.431], [3.154, 7.061, 20.942], [0.634, 3.554, 21.136], [3.122, 1.804, 22.897], [4.411, 7.053, 22.526], [5.563, 1.801, 22.954], [6.402, 6.943, 18.5], [2.235, 3.571, 17.368], [8.372, 8.801, 22.904], [3.4, 5.178, 14.149], [3.499, 5.838, 11.982], [10.008, 7.344, 18.784], [4.311, 7.906, 12.516], [4.698, 1.236, 13.116], [7.845, 5.952, 14.837], [3.842, 3.603, 15.223], [7.149, 1.742, 19.341], [8.139, 10.493, 15.39], [0.362, 3.055, 17.529], [1.827, 6.231, 14.63], [4.741, 6.502, 14.452]]}, "run_times": ["melt and quench of 2 cells with the learned potential PET-MAD, 64 runs (155 atoms): 2,238 to 5,243 s each on 4 vCPUs (AMD EPYC, Intel Xeon).", "r²SCAN relaxation, 128 runs (155 atoms): 98 to 640 s each on 16 vCPUs (AMD EPYC, Intel Xeon).", "HSE06 single point, 4 runs (155 atoms): 400 to 647 s each on 16 vCPUs (AMD EPYC)."]}